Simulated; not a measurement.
{"formula": "BaAlOsO6", "space_group": "P312", "property": "refractive index and optical absorption", "method": {"name": "r²SCAN by independent particles, moved to HSE06's gap, without excitons, local fields, phonons or spin–orbit coupling", "program": "dft", "known_error": "We have no test on magnets, and in our tests on 54 other crystals with direct gaps over 1.2 eV, it missed the refractive index measured below the gap by 3% on average."}, "notes": ["Spin–orbit coupling, which is left out, may change the gap and this spectrum.", "The onsets share the error of HSE06's gap. In our one test on a magnet of a 4d or 5d metal HSE06's gap was about 2 eV wider than the measured one, and in 44 magnetic insulators of 3d metals it missed by 0.7 eV on average.", "The remaining notes are on the crystal's structure and ground state.", "With spin–orbit coupling a gap in r²SCAN is usually too narrow, so it needn't be nearer the real one than the gap without.", "The magnetic orders were compared without spin–orbit coupling, which is strong on Os, and can change which is lowest.", "r²SCAN can choose the wrong magnetic order, or give one to a crystal that really has none."], "caution": "Some of these results are doubtful; see the notes after them.", "structure": {"cell": {"a": 5.092, "c": 5.672}, "sites": [["Ba", "1a", 0, 0, 0], ["Al", "1d", "1/3", "2/3", 0.5], ["Os", "1f", "2/3", "1/3", 0.5], ["O", "6l", 0.4049, 0.0021, 0.69]], "relaxed_in": "r²SCAN", "starting_structure": "a calculated one from the Alexandria database"}, "values": {"refractive_index_at_long_wavelengths": 2.21, "electronic_permittivity": 4.89, "refractive_index_at_589_nm": 2.49, "refractive_index_at_589_nm_by_polarisation": {"across c": 2.55, "along c": 2.41}, "birefringence_at_long_wavelengths": 0.069, "birefringence_at_589_nm": 0.189, "abbe_number": null, "onset_of_direct_absorption_at_1_per_μm_eV": 1.91, "onset_above_band_gap_eV": 0.09, "onset_of_direct_absorption_at_10_per_μm_eV": 2.39, "direct_absorption_at_589_nm_per_μm": 8.4, "efficiency_of_an_ideal_solar_cell_0.5_μm_thick_by_direct_absorption_percent": 19.8}, "ground_state": {"method": "r²SCAN", "program": "dft", "energy_above_hull_meV_per_atom": 21, "magnetic_order": "antiferromagnetic"}, "notes_on_the_results": {"notes": ["Every transition is moved up by 1.18 eV, which makes the least direct gap 1.87 eV, as in HSE06. The band gap in HSE06 is 1.82 eV, and without phonons nothing is absorbed between the two.", "The transition across r²SCAN's least direct gap is forbidden or nearly so: its Kane energy 2|p|²/m is under 0.01 eV. No transition at that point up to 3.0 eV higher has a mean Kane energy of 1 eV.", "Some polarisation reaches 1 per μm at 1.88 eV, and at 2.10 eV all of them do, a spread of 0.22 eV. By axis, it is first reached at 1.89 eV across c and 2.07 eV along c.", "Up to 9 eV, the mean ε₂, smoothed by 0.1 eV, has peaks of 2.0 at 2.4 eV and 8.0 at 4.6 eV.", "Light of 589 nm lies above the direct gap, so the index there is the real part of a complex one, which we haven't tested and which can change fast with the wavelength. The mean index doesn't rise from 656 nm to 486, where it is 2.55 and 2.04, so it has no Abbe number.", "Sunlight (AM1.5G) offers 19.2 mA/cm² above the band gap of 1.82 eV, of which a film 500 nm thick on a mirror, with no reflection at its front, absorbs 14.2 by direct transitions. With only the radiative loss of a perfect absorber with that gap, a film's efficiency would be 19.8%. That is as uncertain as the absorption near the edge.", "The shift exceeds the gap that it corrects, so the strength of the absorption near the edge is uncertain. Where that absorption is strong, the index is uncertain too, even at long wavelengths. In a magnet one shift for all transitions is crude, and those within an ion's own shell, which colour many such crystals, are missing. If p, d or f levels of Os form a band edge, spin–orbit coupling mixes them, which can brighten a weak or forbidden transition, though not one that parity forbids, and can shrink the spread between polarisations.", "The order of its spins splits polarisations that the given structure makes alike, so the spread of the onsets is unsure, and the birefringence may owe something to that order.", "The remaining notes are on the crystal's structure and ground state.", "Without a U, the gap in r²SCAN of a compound with moments on an open d shell can be several times too narrow."]}, "run_times": {"this_property": ["HSE06 single point with band energies (18 atoms, 32 k-points, bands at 2 k-points, spin-polarised): 60 s on 16 vCPUs (Intel Xeon).", "r²SCAN single point with independent-particle optics (18 atoms, 256 k-points, 140 bands, k·p interpolation between the k-points, spin-polarised): 2.8 min on 16 vCPUs (Intel Xeon).", "r²SCAN single point with independent-particle optics (18 atoms, 256 k-points, 1 k-point for the optics, 44 empty bands, spin-polarised): 45 s on 16 vCPUs (Intel Xeon).", "Together these used 73 vCPU-minutes."]}}